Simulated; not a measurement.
{"formula": "Tl3CuNb2Se12", "space_group": "P2_1/c", "property": "relaxed structure and ground state", "method": {"name": "BLYP", "program": "dft", "in_general": "The crystal is relaxed with density functional theory in a plane-wave PAW code, using BLYP, a GGA functional, with spin. DFT starts from a learned potential's guess (PET-MAD or PET-OMat) where that lies near the starting structure, and from the starting structure too where the guess goes far. A few collinear magnetic orders are tried wherever a moment survives, and the relaxation keeps the starting symmetry unless such an order lowers it. All this is at 0 K, for perfectly ordered crystals, without zero-point energy, spin–orbit coupling, a Hubbard U or long-range dispersion forces.", "caveats": ["Spin–orbit coupling, which is left out, may narrow this gap. In our tests on 202 insulators with thallium, pooled over methods from PBE and r²SCAN to hybrids and G₀W₀, it took 0.15 eV off the gap in the median, and up to 1.0."]}, "values": {"volume_Å3_per_atom": 35.57, "density_g_per_cm3": 4.7, "formation_energy_eV_per_atom": -0.485, "band_gap_eV": 1.12, "least_direct_gap_eV": 1.15, "magnetic_order": "none"}, "structure": {"cell": {"a": 10.555, "b": 15.362, "c": 18.281, "beta": 120.24}, "sites": [["Tl", "4e", 0.0738, 0.121, 0.2201], ["Tl", "4e", 0.1995, 0.615, 1.0302], ["Tl", "4e", 0.3148, 0.119, 0.8619], ["Cu", "4e", 0.0972, 0.2056, 0.4102], ["Nb", "4e", 0.2259, 0.7389, 0.239], ["Nb", "4e", 0.3968, 0.2272, 0.5645], ["Se", "4e", 0.0234, 0.6381, 0.6528], ["Se", "4e", 0.0165, 0.1144, -0.0059], ["Se", "4e", 0.1016, 0.7035, 0.8223], ["Se", "4e", 0.0927, 0.6003, 0.1745], ["Se", "4e", 0.135, 0.2457, 0.5542], ["Se", "4e", 0.3333, 0.7152, 0.643], ["Se", "4e", 0.3628, 0.6781, 0.4042], ["Se", "4e", 0.3969, 0.6115, 0.8496], ["Se", "4e", 0.3328, 0.1852, 0.4188], ["Se", "4e", 0.4036, 0.1019, 0.0575], ["Se", "4e", 0.3675, 0.0869, 0.6389], ["Se", "4e", 0.4847, 0.6905, 0.2623]], "relaxed_in": "BLYP", "starting_structure": "a measured one from the Crystallography Open Database", "before_relaxation": {"space_group": "P2_1/c", "cell": {"a": 9.575, "b": 13.172, "c": 16.83, "beta": 117.73}, "sites": [["Tl", "4e", 0.1076, 0.0904, 0.2336], ["Tl", "4e", 0.2391, 0.5797, 0.9969], ["Tl", "4e", 0.3253, 0.1179, 0.85], ["Cu", "4e", 0.1068, 0.1846, 0.4272], ["Nb", "4e", 0.2169, 0.7251, 0.2229], ["Nb", "4e", 0.4102, 0.222, 0.5837], ["Se", "4e", 0.0029, 0.6411, 0.6298], ["Se", "4e", 0.0041, 0.1147, 0.0177], ["Se", "4e", 0.0619, 0.7072, 0.8011], ["Se", "4e", 0.0881, 0.562, 0.1612], ["Se", "4e", 0.1307, 0.2258, 0.575], ["Se", "4e", 0.3333, 0.7203, 0.6204], ["Se", "4e", 0.3531, 0.6585, 0.3968], ["Se", "4e", 0.3597, 0.6012, 0.8231], ["Se", "4e", 0.3629, 0.1553, 0.4382], ["Se", "4e", 0.3916, 0.0844, 0.0617], ["Se", "4e", 0.3942, 0.0644, 0.6711], ["Se", "4e", 0.4973, 0.6792, 0.247]]}}, "measured": ["The calculation began from the structure of COD 4000525 (McGuire et al., Chemistry of Materials, 2005, doi:10.1021/cm050412c)."], "notes_on_the_results": {"notes": ["Relaxed Tl₃CuNb₂Se₁₂: space group P2_1/c, 72 atoms in the primitive cell, 35.57 Å³ per atom, 4.70 g/cm³", "Neighbours: Tl1 and Tl3 have 3 Se at 3.14 to 3.46 Å [distorted TlSe₃ trigonal pyramid; more Se from 3.86 Å]. Tl2 has 5 Se at 3.18 to 3.66 Å [1 more Se at 3.94 Å]. Cu has 4 Se (2 at 2.43, 1 at 2.53 and 1 at 2.69 Å) and 2 Nb at 3.01 and 3.16 Å [CuSe₄ tetrahedron, uneven bonds, angles 91 to 118°]. Nb1 and Nb2 have 7 Se at 2.48 to 3.03 Å and 1 Cu at 3.01 to 3.16 Å [distorted NbSe₇ pentagonal bipyramid]. Se1 has 2 Se at 2.53 and 2.95 Å, 1 Nb at 2.69 Å, 1 Cu at 2.69 Å and 1 Tl at 3.46 Å. Se2 has 2 Se at 2.45 and 2.53 Å (97° apart). Se3 has 1 Nb at 2.62 Å, 2 Se at 2.95 and 3.00 Å and 2 Tl at 3.14 and 3.66 Å. Se4 and Se9 have 1 Cu at 2.43 Å, 1 Nb at 2.48 to 2.50 Å (Cu–Se–Nb 76 to 80°) and 2 Tl at 3.16 to 3.41 Å. Se5 has 1 Se at 2.45 Å, 1 Cu at 2.53 Å, 1 Nb at 2.69 Å and 1 Tl at 3.66 Å. Se6 and Se10 have 1 Se at 2.43 to 2.49 Å, 1 Nb at 2.62 to 2.63 Å (Se–Se–Nb 63 to 64°) and 1 Tl at 3.18 to 3.22 Å. Se7 has 2 Se at 2.49 and 3.00 Å and 2 Nb at 2.72 and 2.77 Å. Se8 and Se12 have 1 Se at 2.42 to 2.43 Å and 2 Nb (1 at 2.63 to 2.65 and 1 at 2.99 to 3.03 Å). Se11 has 1 Se at 2.42 Å, 1 Nb at 2.65 Å (Se–Se–Nb 62°) and 1 Tl at 3.63 Å. The shortest Tl–Cu distance is 3.60 Å and Nb–Nb 3.82 Å.", "The strongest bonds, judged by their lengths, form layers, and the shortest contact between those is Tl–Se at 3.66 Å.", "DFT ends in this structure both from the starting structure and from a learned potential's guess.", "Formation energy: −0.485 eV per atom, from hcp Tl (space group P6_3/mmc), fcc Cu (space group Fm-3m), bcc Nb (space group Im-3m) and trigonal Se (space group P3_121).", "Magnetism: no moments survive from a start with parallel spins.", "Band gap (BLYP): 1.12 eV, indirect, from the zone-boundary point k = (0.5, 0, 0) to Γ. The least direct gap is 1.15 eV, at Γ. Spin–orbit coupling, which is left out, may narrow this gap. In our tests on 202 insulators with thallium, pooled over methods from PBE and r²SCAN to hybrids and G₀W₀, it took 0.15 eV off the gap in the median, and up to 1.0. Here k is in the reciprocal axes of the conventional cell."]}, "run_times": {"this_calculation": ["The learned potential PET-MAD, first guess at the structure, which DFT may not use (72 atoms): 20 s on 4 vCPUs (Intel Xeon).", "BLYP single point, 2 runs (72 atoms, 6 k-points, spin-polarised): 62 to 66 s each on 16 vCPUs (AMD EPYC).", "BLYP relaxation, 5 runs (72 atoms): from 48 s (4 k-points, 2 steps) to 8.3 min (6 k-points, 24 steps) on 16 vCPUs (Intel Xeon), summing to 14 min.", "BLYP single point with band energies, 3 runs (72 atoms, 4 k-points): from 2.7 min (bands at 30 k-points) to 3.5 min (bands at 22 k-points) on 16 vCPUs (Intel Xeon), summing to 9.2 min.", "Together these used 6.7 vCPU-hours."]}}